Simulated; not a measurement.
{"formula": "ScZn11Ga", "space_group": "C2/m", "property": "Bader charges", "method": {"name": "r²SCAN, with Bader's analysis of the density", "program": "our DFT code", "known_error": "In our tests on over 100 crystals, our DFT code's and VASP's mean charges of an element differed by 0.01 e in the median, and by about 0.3 e at most, in perchlorates, where our DFT code's match a calculation with all the electrons."}, "notes": ["Sites are numbered by element in the order of the structure's list, and are given only where an element's atoms differ by 0.05 e or more.", "A Bader charge is not an oxidation state: in a salt it's usually smaller, and in an alloy it also counts how the atoms share the space.", "Our own script averages the atoms' charges, and gives any maximum of the density on a bond between two like atoms of a non-metal or metalloid to those atoms.", "Electrons between the atoms, as in an electride, count as an atom's unless the density has a maximum there."], "structure": {"cell": {"a": 5.169, "b": 12.247, "c": 6.636, "beta": 112.86}, "sites": [["Sc", "2a", 0, 0, 0], ["Zn", "2c", 0, 0, 0.5], ["Zn", "4e", 0.25, 0.25, 0], ["Zn", "8j", 0.1109, 0.3922, 0.213], ["Zn", "8j", 0.1677, 0.1775, 0.3512], ["Ga", "2d", 0, 0.5, 0.5]], "relaxed_in": "r²SCAN", "starting_structure": "a calculated one from the Alexandria database"}, "values": {"mean_charges_e": {"Sc": 1.51, "Zn": -0.11, "Ga": -0.25}, "charges_of_unlike_sites_e": {"Zn1": -0.13, "Zn2": -0.12, "Zn3": -0.15, "Zn4": -0.07}, "mean_basin_volumes_Å3": {"Sc": 12.9, "Zn": 14.9, "Ga": 16.2}}, "ground_state": {"method": "r²SCAN", "program": "our DFT code", "energy_above_hull_meV_per_atom": 26, "magnetic_order": "none"}, "run_times": {"this_property": ["Our DFT code, r²SCAN single point with Bader charges (13 atoms, 450 k-points): 22 s on 16 vCPUs (AMD EPYC)."]}}